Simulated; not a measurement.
{"formula": "Ni4Au2Si7", "space_group": "C2/m", "property": "surface energy and work function", "of": {"face": "(1 0 0)", "termination": "Au, with Si at 0.34 Å beneath it as cut"}, "method": {"name": "r²SCAN on a slab", "program": "dft", "known_error": "In our r²SCAN tests, work functions were 0.2 eV too low on average and up to 0.7 (37 faces of 16 crystals), and five elements' mean surface energies within 21% of measurement; compounds' are untested."}, "notes": ["The slab has no spin, so any moment that Ni would take up at the face is left out.", "The surface stress is rough: in our test on one face of a metal, it went from 0.8 to 1.9 N/m with the mesh and the thickness.", "The cut breaks 13.4 Au–Si (2.68 Å), 6.7 Au–Au (3.05 Å), 6.7 Ni–Au (2.61 Å) and 6.7 Ni–Si (2.33 Å) bonds per nm², for the two new faces together.", "The slab is bare and stoichiometric. A learned potential (PET-OMat) chose its cut and starting positions, from which r²SCAN relaxed it. A reconstruction may have been missed, and no other thickness was tried.", "The values leave out spin–orbit coupling."], "values": {"surface_energy_J_per_m2": 1.46, "work_function_eV": 4.87, "tensile_surface_stress_averaged_over_directions_N_per_m": 1.8, "outer_atoms_move_out_from_slab_middle_A": {"Au": -0.07}}, "structure": {"cell": {"a": 12.775, "b": 3.757, "c": 7.938, "beta": 109.98}, "sites": [["Ni", "4i", 0.1552, 0, 0.588], ["Ni", "4i", 0.4943, 0, 0.8318], ["Au", "4i", 0.3066, 0, 0.9067], ["Si", "2a", 0, 0, 0], ["Si", "4i", 0.0051, 0, 0.3353], ["Si", "4i", 0.3345, 0, 0.5755], ["Si", "4i", 0.3468, 0, 0.2421]], "relaxed_in": "r²SCAN", "starting_structure": "a calculated one from the Materials Project", "slab": {"atoms": 26, "thickness_A": 12.0, "surface_cell": {"a": 3.76, "b": 7.94, "gamma": 90.0}}}, "ground_state": {"method": "r²SCAN", "program": "dft", "energy_above_hull_meV_per_atom": 0, "magnetic_order": "none"}, "run_times": {"this_property": ["The learned potential PET-OMat, first guess at the structure, which DFT may not use (13 atoms): 8 s on 4 vCPUs (AMD EPYC).", "The learned potential PET-OMat, screening and relaxations of candidate slabs, 3 runs (at most 112 atoms): from 41 s (1 face) to 6.4 min (15 faces) on 16 vCPUs (Intel Xeon), summing to 9.3 min.", "r²SCAN relaxation in a fixed cell, 4 runs (cell with vacuum): from 32 s (26 atoms, 50 k-points, 5 steps) to 1.9 min (52 atoms, 30 k-points, 5 steps) on 16 vCPUs (AMD EPYC), summing to 5.2 min.", "r²SCAN single point, 8 runs: from 26 s (26 atoms, 105 k-points, cell with vacuum) to 2.6 min (52 atoms, 72 k-points, cell with vacuum) on 16 vCPUs (AMD EPYC), summing to 11 min.", "Together these used 6.8 vCPU-hours.", "These runs were for 4 cuts of its faces together."]}}